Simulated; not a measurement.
{"title": "First ligand exchange, on amorphous InGaZnO₄ with 6.9 OH per nm²: WF₆ binds at O–H and loses F as HF", "sort": "first ligand exchange", "process": "Steps of this sort occur in a precursor's half-cycle of atomic layer deposition. These molecules and this surface are one of many combinations that were calculated for comparison, and need not be a working process.", "equation": "O–H* + WF₆ → O–WF₅* + HF", "notation": "A star marks what is bound to the surface.", "surface": "amorphous InGaZnO₄ with 6.9 OH per nm²", "molecules": ["WF₆, tungsten hexafluoride", "HF, hydrogen fluoride"], "series": [{"series": "on several surfaces: WF₆ binds at X–H and loses F as HF", "what_changes": "the surface", "here": "amorphous InGaZnO₄ with 6.9 OH per nm²"}], "method": {"slab": "The slab was cut from a glass that the learned potential PET-MAD-S 1.6 quenched from the melt, and that r²SCAN+rVV10 relaxed to zero stress. Its lower part is held, and carries three split water molecules. That potential placed the water, and annealed the slab, and r²SCAN+rVV10 then chose among several forms. This is one patch of 1.2 nm² of one glass, whose sites differ from each other and from other patches'. For this record DFT relaxed all but the 49 held atoms of the slab's 105 (Ga₁₂In₁₂Zn₁₂H₁₄O₅₅), in a periodic cell of 10.83 by 10.76 Å at 88° (1.16 nm²) that is 27.5 Å high.", "dft": "Plane-wave PAW DFT in our DFT code, with a cutoff of 570 eV (around which the plane waves fade out), the Γ point alone, Gaussian smearing of 0.01 eV and a dipole correction. Each gas is one molecule in a box, at the same cutoff. Structures were converged on r²SCAN+rVV10's own forces, to 0.03 eV/Å unless a doubt says otherwise, by our optimiser, in which a learned potential only chooses the next point. Each energy is then a single point with a search for lower electronic states, magnetic ones included. The values in HSE06-D3(BJ), rev-vdW-DF2, RPBE and ωB97M-V are such single points on r²SCAN+rVV10's structures, and not those methods' own minima or saddles. RPBE has no dispersion term, so can put a state that dispersion binds, as it does a large adsorbed molecule, far too high.", "search": "Paths were searched with the potential PET-MAD (PET-MAD-S 1.6, learned from r²SCAN without spin), with D3(BJ) added. From 32 choices of reacting atoms it relaxed 233 poses with the bonds half made, tried to climb from 40 of them to saddles, and drove the bonds from 20 other starts, and found 17 paths, repeats included. The choices were of these sorts: at an OH bonded to one Ga, with that group's own hydrogen; at an OH bonded to two Zn, with that group's own hydrogen; at an OH bonded to one Ga and one In, with that group's own hydrogen; at an OH bonded to one Ga, with the proton of a neighbour, an OH bonded to one Ga; at an OH bonded to two Zn, with the proton of a neighbour, an OH bonded to one In and one Zn; at an OH bonded to one Ga, with the proton of a neighbour, an OH bonded to two Zn; at an OH bonded to one Ga and one In, with the proton of a neighbour, an OH bonded to one Ga and one In; at an OH bonded to one Ga and one In, with that group's own hydrogen, from a start that also touches an OH bonded to two Zn; and 3 more. A second learned potential made 191 further searches for saddles and relaxed 200 poses of the adsorbed gas. The path that is given began as the second potential's proposal. 3 of the lowest paths were then tried in DFT. The record gives one that runs downhill from the gas if there is one, and otherwise the lowest, preferring those without side reactions. Each saddle has a negative curvature in DFT, and was followed down on both sides. A lower path, or another reaction altogether, may exist. Any barrier between the gas and the path's start wasn't searched for in DFT.", "zero_point_terms": "They are harmonic, from the vibrations of 13 atoms at and around the reacting bonds, with all the others held. Each is for r²SCAN+rVV10's own states, and needn't suit a method whose value is between others.", "warnings": "The optimiser's points go through the program's interface for dynamics, which can warn of a trajectory's energy whenever the search jumps to an unrelated structure. A real change of electronic state at a given structure shows against its single point, and is then listed as a doubt."}, "known_errors": ["This sort of step missed our check against measurements. Against 4 measured apparent activation energies, of silanes with silica's OH and of water with Al–CH₃, with zero-point terms added, r²SCAN+rVV10 was off by 0.27 eV on average (31% of their mean size), and too low in 2. On the same structures the error was 0.26 eV (30%) in HSE06-D3(BJ), 0.28 eV (33%) in rev-vdW-DF2, 0.48 eV (56%) in RPBE. Of 5 differences over 0.3 eV between those cases, r²SCAN+rVV10 had the right sign in 3, and was off by 0.45 eV (55%) on average. One reference was measured in supercritical CO₂, and one is our slope through two measured rates. No barrier of a metal precursor, or on a nitride, was checked. As a rough test of energies, one molecule's ligand exchanges in r²SCAN+rVV10 released this share of a whole cycle's measured heat, which includes the film's condensation: 72% for Al₂O₃.", "In 97 random steps of this kind, searched with one potential, a second search with twice the tries found a path more than 0.1 eV lower, or one with no barrier, in 16, where barriers averaged 0.9 eV. Three slower ones hadn't ended, and neither search can find a mechanism that wasn't among its routes.", "On our structures, mostly of non-metals, VASP's single points repeated 133 of r²SCAN+rVV10's barriers to 0.008 eV on average (1% of their mean size), and 159 reaction energies to 0.012 eV (1%). A finer k-mesh moved such values by under 0.01 eV on average (under 1%), and by 0.17 eV at most.", "Energies are electronic ones, extrapolated to no smearing, with no zero-point, thermal or entropy terms and no spin–orbit coupling. They hold for this slab and coverage, and the slab's size wasn't varied for this case."], "doubts": ["Some of these results are doubtful; see the notes after them."], "reacting_bonds": {"site_and_mechanism": "at an OH bonded to one Ga, with the proton of a neighbour, an OH bonded to one Ga", "bonds_to_form": ["H98–F108", "W106–O66"], "bonds_to_break": ["O97–H98"], "bonds_free_to_break_or_stay": ["W106–F108"]}, "outcome": "One saddle was found on the path. The path's largest rise is from the path's start to the products apart.", "values": [{"quantity": "barrier", "definition": "The energy of the saddle less that of the path's start.", "eV": {"r²SCAN+rVV10": 0.42, "HSE06-D3(BJ)": 0.33, "rev-vdW-DF2": 0.33, "RPBE": 0.08, "ωB97M-V": 0.45}, "agreement": "The slab's 4 methods with dispersion span 0.12 eV, or 29% of r²SCAN+rVV10's value.", "zero_point_term_to_add_eV": {"r²SCAN+rVV10": -0.06}}, {"quantity": "saddle's energy from the gas", "definition": "The energy of the saddle less that of the reactants apart. It's negative where the saddle lies below the gas's level.", "eV": {"r²SCAN+rVV10": -1.4, "HSE06-D3(BJ)": -1.39, "rev-vdW-DF2": -1.03, "RPBE": 0.04, "ωB97M-V": -1.34}, "agreement": "The slab's 4 methods with dispersion agree on the sign, and span 0.37 eV, or 26% of r²SCAN+rVV10's value. RPBE, without dispersion, has the opposite sign to r²SCAN+rVV10.", "zero_point_term_to_add_eV": {"r²SCAN+rVV10": 0.02}}, {"quantity": "reverse barrier", "definition": "The energy of the saddle less that of the path's end.", "eV": {"r²SCAN+rVV10": 0.31, "HSE06-D3(BJ)": 0.47, "rev-vdW-DF2": 0.44, "RPBE": 0.67, "ωB97M-V": 0.35}, "agreement": "The slab's 4 methods with dispersion span 0.16 eV, or 52% of r²SCAN+rVV10's value.", "zero_point_term_to_add_eV": {"r²SCAN+rVV10": 0.0}}, {"quantity": "largest rise", "definition": "Each method's own largest rise from one state to a later one, between the reactants and the products, among the states that it calculated. In r²SCAN+rVV10 it's from the path's start to the products apart.", "eV": {"r²SCAN+rVV10": 0.98, "HSE06-D3(BJ)": 0.78, "rev-vdW-DF2": 0.75, "RPBE": 0.38, "ωB97M-V": 0.88}, "agreement": "The slab's 4 methods with dispersion span 0.23 eV, or 23% of r²SCAN+rVV10's value.", "zero_point_term_to_add_eV": {"r²SCAN+rVV10": -0.15}}, {"quantity": "adsorption energy", "definition": "The energy of the path's start less that of the reactants apart. It's negative where the gas binds. The value includes a change of the surface's own, in which O66–H102 parted. Only places near the reacting sites were searched.", "eV": {"r²SCAN+rVV10": -1.83, "HSE06-D3(BJ)": -1.72, "rev-vdW-DF2": -1.36, "RPBE": -0.05, "ωB97M-V": -1.8}, "agreement": "The slab's 4 methods with dispersion agree on the sign, and span 0.47 eV, or 26% of r²SCAN+rVV10's value. RPBE, without dispersion, has the same sign as r²SCAN+rVV10.", "zero_point_term_to_add_eV": {"r²SCAN+rVV10": 0.07}}, {"quantity": "reaction energy", "definition": "The energy of the products apart less that of the reactants apart. It's negative where the step releases energy. The surface after was relaxed from this path's end, and may not be in its lowest form.", "eV": {"r²SCAN+rVV10": -0.85, "HSE06-D3(BJ)": -1.08, "rev-vdW-DF2": -0.72, "RPBE": -0.25, "ωB97M-V": -0.91}, "agreement": "The slab's 4 methods with dispersion agree on the sign, and span 0.36 eV, or 42% of r²SCAN+rVV10's value. RPBE, without dispersion, has the same sign as r²SCAN+rVV10.", "zero_point_term_to_add_eV": {"r²SCAN+rVV10": -0.07}}, {"quantity": "reaction energy to the lowest product found", "definition": "The same equation's energy, to the lowest product of a separate search over sites and conformers, which a learned potential proposed and DFT relaxed. No path to that product was calculated. This case's series take this value. Its route or site, before it relaxed: at an OH bonded to one Ga, with the proton of a neighbour, an OH bonded to one Ga. In it O66 is bonded to H102, Ga81 and W106; O97 is bonded to W106 and Ga83; W106 is bonded to O97, F109, F110, F107, F112, O66 and F111. It's the lower of the two in r²SCAN+rVV10, but in RPBE the product of the plain reaction energy lies lower.", "eV": {"r²SCAN+rVV10": -1.19, "HSE06-D3(BJ)": -1.14, "rev-vdW-DF2": -0.75, "RPBE": 0.53, "ωB97M-V": -1.2}, "agreement": "The slab's 4 methods with dispersion agree on the sign, and span 0.45 eV, or 38% of r²SCAN+rVV10's value. RPBE, without dispersion, has the opposite sign to r²SCAN+rVV10."}, {"quantity": "reaction energy before anything leaves", "definition": "The energy of the path's end less that of the reactants apart.", "eV": {"r²SCAN+rVV10": -1.72, "HSE06-D3(BJ)": -1.86, "rev-vdW-DF2": -1.47, "RPBE": -0.63, "ωB97M-V": -1.69}, "agreement": "The slab's 4 methods with dispersion agree on the sign, and span 0.39 eV, or 23% of r²SCAN+rVV10's value. RPBE, without dispersion, has the same sign as r²SCAN+rVV10.", "zero_point_term_to_add_eV": {"r²SCAN+rVV10": 0.02}}, {"quantity": "desorption energy of what leaves", "definition": "The energy of the products apart less that of the path's end. It includes the surface's relaxation afterwards, and no barrier to it was searched for.", "eV": {"r²SCAN+rVV10": 0.87, "HSE06-D3(BJ)": 0.78, "rev-vdW-DF2": 0.75, "RPBE": 0.38, "ωB97M-V": 0.77}, "agreement": "The slab's 4 methods with dispersion agree on the sign, and span 0.12 eV, or 14% of r²SCAN+rVV10's value. RPBE, without dispersion, has the same sign as r²SCAN+rVV10.", "zero_point_term_to_add_eV": {"r²SCAN+rVV10": -0.09}}], "rate_constants": {"about": "log₁₀ of rates in s⁻¹ over one saddle at one site, by harmonic transition-state theory. Each takes its method's energies, and r²SCAN+rVV10's quantum vibrations of the atoms that the zero-point terms cover, with those under 50 cm⁻¹ raised to that. The spread is that of the methods with dispersion. It isn't the whole error, since tunnelling, other paths, anharmonic motion and the other atoms' entropy are left out. None is given where a barrier is too low for the theory, or from a molecule that the method binds by under 3kT. They haven't been checked against measurements, and aren't rates of growth or etching.", "tables": [{"of": "From the path's start over the saddle. The molecule can desorb instead, so this doesn't rank gases by how readily they react. The products lie above this saddle, so the whole step can be far slower.", "rates": [{"celsius": 100, "log10_per_second": {"r²SCAN+rVV10": 7.9, "HSE06-D3(BJ)": 9.1, "rev-vdW-DF2": 9.2, "RPBE": null, "ωB97M-V": 7.5}, "spread_in_decades": 1.7}, {"celsius": 200, "log10_per_second": {"r²SCAN+rVV10": 9.0, "HSE06-D3(BJ)": 10.0, "rev-vdW-DF2": 10.0, "RPBE": null, "ωB97M-V": 8.6}, "spread_in_decades": 1.4}, {"celsius": 300, "log10_per_second": {"r²SCAN+rVV10": 9.7, "HSE06-D3(BJ)": 10.5, "rev-vdW-DF2": 10.5, "RPBE": null, "ωB97M-V": 9.4}, "spread_in_decades": 1.1}, {"celsius": 400, "log10_per_second": {"r²SCAN+rVV10": 10.2, "HSE06-D3(BJ)": 10.9, "rev-vdW-DF2": 10.9, "RPBE": null, "ωB97M-V": 9.9}, "spread_in_decades": 1.0}]}, {"of": "Backwards from the path's end over the saddle. The molecule can desorb instead, so this doesn't rank gases by how readily they react.", "rates": [{"celsius": 100, "log10_per_second": {"r²SCAN+rVV10": 7.5, "HSE06-D3(BJ)": 5.4, "rev-vdW-DF2": 5.8, "RPBE": 2.7, "ωB97M-V": 7.0}, "spread_in_decades": 2.1}, {"celsius": 200, "log10_per_second": {"r²SCAN+rVV10": 8.3, "HSE06-D3(BJ)": 6.7, "rev-vdW-DF2": 7.0, "RPBE": 4.6, "ωB97M-V": 8.0}, "spread_in_decades": 1.6}, {"celsius": 300, "log10_per_second": {"r²SCAN+rVV10": 8.9, "HSE06-D3(BJ)": 7.5, "rev-vdW-DF2": 7.8, "RPBE": 5.8, "ωB97M-V": 8.6}, "spread_in_decades": 1.4}, {"celsius": 400, "log10_per_second": {"r²SCAN+rVV10": 9.2, "HSE06-D3(BJ)": 8.1, "rev-vdW-DF2": 8.3, "RPBE": 6.6, "ωB97M-V": 9.0}, "spread_in_decades": 1.1}]}]}, "states": {"about": "All of these are r²SCAN+rVV10's, unless a key names another method. An atom's number is its place in the cell, and a bonded neighbour is any atom within about 1.3 times the sum of the covalent radii, which at a saddle can be a mere contact. Energies count from the surface before the step, with any arriving gas far away. An imaginary wavenumber is from DFT's curvature along a direction that the optimiser's model gave, so its size is a lower limit. Stiff vibrations are the harmonic ones above 1300 cm⁻¹, of the atoms around the reacting bonds alone. A slab's gap and edges are those of the whole thin slab at its k-points, surface states and underside included, so they aren't the material's own. Where a molecule has no bound empty level, its LUMO is a state of its box. The dipole is the whole cell's, and is positive where its positive end is on top.", "in_order": [{"state": "the surface before the step", "is": "a minimum", "lengths_Å": {"O97–H98": 0.96}, "stiff_vibrations_per_cm": [3725, 3844], "bonded_neighbours_Å": {"O66": "H102 0.97, Ga81 1.78", "O97": "H98 0.96, Ga83 1.82", "H98": "O97 0.96"}, "bader_charges_e": {"O66": -1.24, "O97": -1.25, "H98": 0.57}, "gap_eV": {"r²SCAN+rVV10": 1.91, "HSE06-D3(BJ)": 3.06}, "band_edges_from_the_vacuum_eV": {"r²SCAN+rVV10": {"highest_filled": -5.87, "lowest_empty": -3.96}, "HSE06-D3(BJ)": {"highest_filled": -6.7, "lowest_empty": -3.64}}, "dipole_e_Å": -0.32}, {"state": "the arriving gas", "is": "a molecule of WF₆", "lengths_Å": {"W106–F108": 1.84}, "bonded_neighbours_Å": {"W106": "F112 1.84, F111 1.84, F110 1.84, F107 1.84, F108 1.84, F109 1.84", "F108": "W106 1.84"}, "bader_charges_e": {"W106": 3.51, "F108": -0.58}, "homo_lumo_gap_eV": {"r²SCAN+rVV10": 5.94, "HSE06-D3(BJ)": 7.39}}, {"state": "the path's start", "is": "a minimum", "energy_eV": -1.83, "lengths_Å": {"H98–F108": 1.5, "W106–O66": 1.8, "O97–H98": 1.01, "W106–F108": 1.99}, "stiff_vibrations_per_cm": [1602, 2919, 3820], "bonded_neighbours_Å": {"O66": "W106 1.80, Ga81 1.85", "O97": "H102 0.96, H98 1.01, Ga83 1.94", "H98": "O97 1.01", "W106": "O66 1.80, F110 1.86, F112 1.90, F109 1.92, F111 1.95, F107 1.97, F108 1.99", "F108": "W106 1.99"}, "bader_charges_e": {"O66": -1.08, "O97": -1.25, "H98": 0.69, "W106": 3.42, "F108": -0.69, "sum over the atoms from the gas": -0.58}, "gap_eV": {"r²SCAN+rVV10": 1.8, "HSE06-D3(BJ)": 2.94}, "dipole_e_Å": -0.65, "other_bonds_since_the_reactants": "Ga65–F107 and O97–H102 formed, and O66–H102 parted"}, {"state": "the saddle", "is": "a saddle", "energy_eV": -1.4, "lengths_Å": {"H98–F108": 1.03, "W106–O66": 1.78, "O97–H98": 1.37, "W106–F108": 2.54}, "angles_deg": {"O97–H98–F108": 176, "W106–F108–H98": 110, "F108–W106–O66": 71}, "imaginary_wavenumber_per_cm": 96, "stiff_vibrations_per_cm": [1352, 2166, 3825], "bonded_neighbours_Å": {"O66": "W106 1.78, Ga81 1.85", "O97": "H102 0.96, Ga83 1.85", "H98": "F108 1.03", "W106": "O66 1.78, F110 1.83, F111 1.86, F109 1.86, F107 1.93, F112 1.95, F108 2.54", "F108": "H98 1.03, W106 2.54"}, "bader_charges_e": {"O66": -1.05, "O97": -1.25, "H98": 0.72, "W106": 3.41, "F108": -0.76}, "gap_eV": {"r²SCAN+rVV10": 1.78, "HSE06-D3(BJ)": 2.92}, "dipole_e_Å": -0.71, "other_bonds_since_the_reactants": "Ga65–F107 and O97–H102 formed, and O66–H102 parted"}, {"state": "the path's end", "is": "a minimum", "energy_eV": -1.72, "lengths_Å": {"H98–F108": 0.99, "W106–O66": 1.77, "O97–H98": 1.47, "W106–F108": 4.07}, "stiff_vibrations_per_cm": [2681, 3808], "bonded_neighbours_Å": {"O66": "W106 1.77, Ga81 1.86", "O97": "H102 0.96, Ga83 1.84", "H98": "F108 0.99", "W106": "O66 1.77, F110 1.83, F111 1.85, F109 1.86, F107 1.89, F112 1.93", "F108": "H98 0.99"}, "bader_charges_e": {"O66": -1.05, "O97": -1.23, "H98": 0.72, "W106": 3.41, "F108": -0.79}, "gap_eV": {"r²SCAN+rVV10": 1.49, "HSE06-D3(BJ)": 2.62}, "dipole_e_Å": -0.79, "other_bonds_since_the_reactants": "O97–H102 formed, and O66–H102 parted"}, {"state": "the surface after the step", "is": "a minimum", "lengths_Å": {"W106–O66": 1.78}, "stiff_vibrations_per_cm": [3832], "bonded_neighbours_Å": {"O66": "W106 1.78, Ga81 1.87", "O97": "H102 0.96, Ga83 1.81", "W106": "O66 1.78, F110 1.84, F111 1.84, F109 1.86, F107 1.89, F112 1.93"}, "bader_charges_e": {"O66": -1.06, "O97": -1.23, "W106": 3.41}, "gap_eV": {"r²SCAN+rVV10": 1.43, "HSE06-D3(BJ)": 2.56}, "band_edges_from_the_vacuum_eV": {"r²SCAN+rVV10": {"highest_filled": -6.12, "lowest_empty": -4.69}, "HSE06-D3(BJ)": {"highest_filled": -6.94, "lowest_empty": -4.38}}, "dipole_e_Å": -0.56, "other_bonds_since_the_reactants": "O97–H102 formed, and O66–H102 parted"}, {"state": "the leaving gas", "is": "a molecule of HF", "lengths_Å": {"H98–F108": 0.92}, "stiff_vibrations_per_cm": [4091], "bonded_neighbours_Å": {"H98": "F108 0.92", "F108": "H98 0.92"}, "bader_charges_e": {"H98": 0.72, "F108": -0.72}, "homo_lumo_gap_eV": {"r²SCAN+rVV10": 9.74, "HSE06-D3(BJ)": 10.74}}]}, "structures": {"about": "Positions in Å of the reacting groups and the atoms that hold them, with the vacuum along +z. The slab is periodic in its plane, so two bonded atoms may be printed a cell apart. The minima and saddles are r²SCAN+rVV10's.", "the path's start": "Ga65 4.77 3.30 14.86; O66 7.20 5.95 17.81; Ga81 8.56 6.34 16.63; Ga83 7.01 9.20 15.51; O97 5.79 9.75 16.93; H98 5.56 9.06 17.63; H102 5.85 10.64 17.30; W106 5.40 6.03 17.87; F107 5.40 4.98 16.20; F108 5.32 7.90 18.55; F109 4.99 4.21 18.32; F110 5.36 5.96 19.73; F111 5.47 7.26 16.37; F112 3.52 6.21 17.62", "the saddle": "Ga65 4.76 3.26 14.84; O66 7.25 6.08 17.78; Ga81 8.62 6.37 16.57; Ga83 7.03 9.23 15.56; O97 5.99 9.57 17.06; H98 6.02 8.75 18.15; H102 5.91 10.51 17.26; W106 5.53 5.74 18.08; F107 5.47 5.01 16.29; F108 6.07 8.08 18.92; F109 5.93 3.96 18.47; F110 5.31 5.94 19.89; F111 4.65 7.11 17.19; F112 3.71 5.03 18.11", "the path's end": "Ga65 4.74 3.23 14.80; O66 7.29 6.02 17.82; Ga81 8.63 6.41 16.58; Ga83 7.05 9.25 15.53; O97 6.07 9.56 17.06; H98 7.02 9.20 18.11; H102 5.83 10.49 17.15; W106 5.64 5.50 18.17; F107 5.30 5.33 16.32; F108 7.79 8.92 18.68; F109 6.07 3.69 18.21; F110 5.73 5.58 20.00; F111 4.86 7.18 18.12; F112 3.82 4.85 18.30"}, "notes_on_the_results": {"doubts": ["Off the path, the search met a minimum at -2.14 eV in r²SCAN+rVV10, in which bonds have already changed (O61–H98 formed, and O97–H98 parted). So there may be an easier way, and no value counts from it.", "By the path's start, O66–H102 parted too. The equation doesn't show that, and the energies include it."]}, "run_times": ["search for the step's paths with the learned potential PET-MAD and D3(BJ) (112 atoms): 6,705 s on 16 vCPUs (AMD EPYC).", "first guesses at the step's saddles with the learned potential PET-MAD and D3(BJ) (112 atoms): 347 s on 16 vCPUs (Intel Xeon).", "searches for saddles and their ends with a learned potential, and not DFT, 3 runs (112 atoms): 18 to 441 s each on one shared H100.", "turning groups about their bonds, with no energies: 2 s on 4 vCPUs (AMD EPYC).", "relaxations with a learned potential, and not DFT, 2 runs (110 to 112 atoms): 50 to 51 s each on one shared H100.", "checks of the proposed structures with the learned potential PET-MAD and D3(BJ), 2 runs (112 atoms): 32 to 2,336 s each on 8 vCPUs (AMD EPYC, Intel Xeon).", "r²SCAN+rVV10 relaxation in our DFT code, with the learned potential PET-MAD choosing the steps, 10 runs (105 to 112 atoms): 42 to 339 s each on 16 vCPUs (AMD EPYC, Intel Xeon).", "r²SCAN+rVV10 single point in our DFT code, with a search for lower electronic states, 13 runs (105 to 112 atoms): 68 to 181 s each on 16 vCPUs (AMD EPYC, Intel Xeon, Intel Xeon 6975P-C).", "r²SCAN+rVV10 relaxation of a molecule in our DFT code, with the learned potential PET-MAD choosing the steps, 2 runs (2 to 7 atoms): 19 to 43 s each on 8 vCPUs (AMD EPYC, Intel Xeon).", "r²SCAN+rVV10 single point of a molecule in our DFT code, with a search for lower electronic states, 2 runs (2 to 7 atoms): 31 to 50 s each on 8 vCPUs (AMD EPYC, Intel Xeon).", "r²SCAN+rVV10 search for saddles and their ends in our DFT code, with the learned potential PET-MAD choosing the steps (112 atoms): 1,540 s on 16 vCPUs (Intel Xeon).", "search for the lowest product with the learned potential PET-MAD and D3(BJ) (112 atoms): 835 s on 16 vCPUs (AMD EPYC).", "rev-vdW-DF2 single point in our DFT code, with a search for lower electronic states, 3 runs (105 to 112 atoms): 42 to 73 s each on 16 vCPUs (AMD EPYC).", "RPBE single point in our DFT code, with a search for lower electronic states, 3 runs (105 to 112 atoms): 30 to 73 s each on 16 vCPUs (AMD EPYC, Intel Xeon).", "HSE06-D3(BJ) single point in our DFT code, with a search for lower electronic states, 3 runs (105 to 112 atoms): 246 to 609 s each on 16 vCPUs (AMD EPYC, Intel Xeon).", "ωB97M-V single point in our DFT code, with a search for lower electronic states, 3 runs (105 to 112 atoms): 642 to 974 s each on 16 vCPUs (AMD EPYC, Intel Xeon).", "rev-vdW-DF2 single point of a molecule in our DFT code, with a search for lower electronic states, 2 runs (2 to 7 atoms): 14 s each on 8 vCPUs (AMD EPYC, Intel Xeon).", "RPBE single point of a molecule in our DFT code, with a search for lower electronic states, 2 runs (2 to 7 atoms): 11 to 39 s each on 8 vCPUs (AMD EPYC, Intel Xeon).", "HSE06-D3(BJ) single point of a molecule in our DFT code, with a search for lower electronic states (7 atoms): 12 s on one H200.", "ωB97M-V single point of a molecule in our DFT code, with a search for lower electronic states (7 atoms): 14 s on one H200.", "HSE06-D3(BJ) single point of a molecule in our DFT code, with a search for lower electronic states (2 atoms): 46 s on 8 vCPUs (Intel Xeon).", "ωB97M-V single point of a molecule in our DFT code, with a search for lower electronic states (2 atoms): 115 s on 8 vCPUs (Intel Xeon).", "rev-vdW-DF2 single points on 4 structures in our DFT code, with a search for lower electronic states (112 atoms): 524 s on 16 vCPUs (Intel Xeon).", "RPBE single points on 4 structures in our DFT code, with a search for lower electronic states (112 atoms): 221 s on 16 vCPUs (Intel Xeon).", "HSE06-D3(BJ) single points on 4 structures in our DFT code, with a search for lower electronic states (112 atoms): 908 s on 16 vCPUs (AMD EPYC).", "ωB97M-V single points on 4 structures in our DFT code, with a search for lower electronic states (112 atoms): 5,222 s on 16 vCPUs (Intel Xeon).", "r²SCAN+rVV10 force constants by finite differences in our DFT code, 6 runs (105 to 112 atoms): 380 to 2,156 s each on 16 vCPUs (AMD EPYC, Intel Xeon).", "r²SCAN+rVV10 force constants by finite differences in our DFT code, 2 runs (2 to 7 atoms): 93 to 131 s each on 8 vCPUs (AMD EPYC, Intel Xeon)."]}